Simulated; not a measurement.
{"formula": "SrTi3(BO3)4", "space_group": "C2", "property": "electric field gradients and quadrupole couplings", "method": {"name": "r²SCAN+U (U = 1.4 eV on Ti)", "program": "dft", "known_error": "In our tests on 74 crystals, none a known magnet or with a U, 83 quadrupole couplings lay typically 10% from the measured ones, but small ones can be far off, and in four salts with nearly degenerate d orbitals Fe's Mössbauer splittings were mostly 1.6 to 3 times too large."}, "notes": ["The gradients are for atoms at rest. Vzz is the tensor's principal value of largest size. A coupling is the size of eQVzz/h, for the isotope's tabulated quadrupole moment Q (Stone, IAEA, INDC(NDS)-0833, 2021). A site's number counts its element's sites in the structure's order.", "The gradients are those of the magnetic state, whose order, uneven filling of the orbitals or slight distortion can give a site a gradient or an asymmetry that the structure's symmetry forbids. Where it makes a site's atoms differ, the largest is given. An NQR line leaves out the hyperfine field of that order, which would split it.", "The remaining notes are on the crystal's structure and ground state.", "r²SCAN+U can choose the wrong magnetic order, or give one to a crystal that really has none.", "A U can give moments to a compound with one d electron that really has none, as it does the metal SrVO₃, and VO₂, whose ions really pair.", "With a U, an order of the d orbitals can distort a crystal far more than it really does."], "caution": "Some of these results are doubtful; see the notes after them.", "values": {"sites": {"Sr": {"Vzz_1e21_V_per_m2": -4.3, "asymmetry": 0.93, "isotope": "87Sr", "quadrupole_coupling_size_MHz": 31.7, "highest_NQR_line_MHz": 4.9}, "Ti1": {"Vzz_1e21_V_per_m2": 2.31, "asymmetry": 0.22, "isotope": "49Ti", "quadrupole_coupling_size_MHz": 13.8, "highest_NQR_line_MHz": 2.94}, "Ti2": {"Vzz_1e21_V_per_m2": 6.2, "asymmetry": 0.33, "isotope": "49Ti", "quadrupole_coupling_size_MHz": 37.0, "highest_NQR_line_MHz": 7.85}, "B1": {"Vzz_1e21_V_per_m2": 2.71, "asymmetry": 0.13, "Vzz_axis": "at 88° to its shortest bond (to O)", "isotope": "11B", "quadrupole_coupling_size_MHz": 2.66, "highest_NQR_line_MHz": 1.33}, "B2": {"Vzz_1e21_V_per_m2": 2.79, "asymmetry": 0.15, "Vzz_axis": "at 90° to its shortest bond (to O)", "isotope": "11B", "quadrupole_coupling_size_MHz": 2.74, "highest_NQR_line_MHz": 1.37}, "B3": {"Vzz_1e21_V_per_m2": 2.66, "asymmetry": 0.28, "Vzz_axis": "at 89° to its shortest bond (to O)", "isotope": "11B", "quadrupole_coupling_size_MHz": 2.61, "highest_NQR_line_MHz": 1.32}, "O1": {"Vzz_1e21_V_per_m2": -8.13, "asymmetry": 0.53, "isotope": "17O", "quadrupole_coupling_size_MHz": 5.03, "highest_NQR_line_MHz": 1.44}, "O2": {"Vzz_1e21_V_per_m2": -5.65, "asymmetry": 0.96, "isotope": "17O", "quadrupole_coupling_size_MHz": 3.5, "highest_NQR_line_MHz": 0.931}, "O3": {"Vzz_1e21_V_per_m2": -6.51, "asymmetry": 0.96, "isotope": "17O", "quadrupole_coupling_size_MHz": 4.03, "highest_NQR_line_MHz": 1.07}, "O4": {"Vzz_1e21_V_per_m2": 5.83, "asymmetry": 0.97, "isotope": "17O", "quadrupole_coupling_size_MHz": 3.61, "highest_NQR_line_MHz": 0.96}, "O5": {"Vzz_1e21_V_per_m2": -6.7, "asymmetry": 0.7, "isotope": "17O", "quadrupole_coupling_size_MHz": 4.15, "highest_NQR_line_MHz": 1.15}, "O6": {"Vzz_1e21_V_per_m2": 6.11, "asymmetry": 0.7, "isotope": "17O", "quadrupole_coupling_size_MHz": 3.78, "highest_NQR_line_MHz": 1.05}, "O7": {"Vzz_1e21_V_per_m2": 5.79, "asymmetry": 0.86, "isotope": "17O", "quadrupole_coupling_size_MHz": 3.58, "highest_NQR_line_MHz": 0.97}}}, "structure": {"cell": {"a": 7.695, "b": 9.563, "c": 6.2, "beta": 112.9}, "sites": [["Sr", "2a", 0, 0, 0], ["Ti", "2a", 0, 0.438, 0], ["Ti", "4c", 0.226, 0.7671, 0.5553], ["B", "2b", 0, 0.0463, 0.5], ["B", "2b", 0, 0.4902, 0.5], ["B", "4c", 0.2194, 0.7152, 0.0607], ["O", "2b", 0, 0.6319, 0.5], ["O", "2b", 0, 0.9011, 0.5], ["O", "4c", 0.0602, 0.4176, 0.3464], ["O", "4c", 0.096, 0.1143, 0.3881], ["O", "4c", 0.1761, 0.7917, 0.2141], ["O", "4c", 0.1886, 0.5717, 0.0341], ["O", "4c", 0.1962, 0.2786, 0.0763]], "relaxed_in": "r²SCAN+U (U = 1.4 eV on Ti)", "starting_structure": "a calculated one from the Alexandria database"}, "ground_state": {"method": "r²SCAN+U", "program": "dft", "energy_above_hull_meV_per_atom": 14, "magnetic_order": "antiferromagnetic", "kind_of_order_is_decided_in_this_method": false}, "notes_on_the_results": {"notes": ["By Löwdin's projections, B1's p orbital along the axis of Vzz holds 0.52 electrons, and the two across it 0.64 each on average; B2's p orbital along the axis of Vzz holds 0.49 electrons, and the two across it 0.63 each on average; B3's p orbital along the axis of Vzz holds 0.51 electrons, and the two across it 0.64 each on average. These counts move charge from anions to cations, so they compare only between sites with like neighbours, and to about 0.03 electron. In our tests an imbalance of under 0.2 electron followed the gradient poorly.", "Where the asymmetry is near 1, Vzz's sign and axis say little.", "The remaining notes are on the crystal's structure and ground state.", "The crystal's relaxation began in space group R32 with 20 atoms in the primitive cell, and didn't keep that symmetry.", "Against the structure on which the magnetic orders were first compared, the lowest one's relaxation strains the crystal by up to 1.5% and shifts atoms by up to 0.10 Å.", "The electrons with a U may settle in several states, and this is the lowest that a search found in this cell."]}, "run_times": {"this_property": ["r²SCAN+U single point with electric field gradients (40 atoms, 256 k-points, spin-polarised): 6.4 min on 16 vCPUs (AMD EPYC).", "r²SCAN+U single point (40 atoms, 256 k-points, spin-polarised): 8.8 min on 16 vCPUs (AMD EPYC).", "Together these used 4.1 vCPU-hours."]}}